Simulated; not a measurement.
{"formula": "Hf2TiN", "space_group": "Immm", "property": "phonon-limited electrical resistivity", "method": {"name": "Harmonic phonons and their coupling to the electrons by linear response in r²SCAN, without spin–orbit coupling, and then the Boltzmann equation, whose result our own script scales to the converged plasma energy", "program": "dft", "known_error": "In our tests it gave 0.35 to 1.6 times the measured resistivities of 37 compounds, and typically 0.85 times."}, "notes": ["Hf and Ti are ordered here on sites with like surroundings, over which a real sample may mix them at random. The resistivity is the ordered model's. Scattering by disorder is left out, and can far outweigh the phonons', so the disordered alloy's may be many times higher.", "The mesh of phonons stands for a supercell 12 Å wide. The electrons' smearing of 0.4 eV, with which the phonons were calculated, can hide a weak charge-density wave. For the sums over the Fermi surface, the phonons and their coupling were interpolated onto a much denser mesh.", "The resistivity that is given without an axis is the inverse of the conductivity's mean over directions, the mean free path is a mean too, and the plasma energy a root mean square.", "In our tests on 20 superconductors, λ in r²SCAN was typically 1.5 times the value inferred from experiment."], "caution": "Some of these results are doubtful; see the notes after them.", "values": {"resistivity_300K_microohm_cm": 28, "resistivity_by_axis_300K_microohm_cm": {"a": 17, "b": 45, "c": 39}, "resistivity_rise_300K_percent_per_K": 0.39, "resistivity_77K_microohm_cm": 4.0, "resistivity_of_8nm_wire_along_best_of_three_axes_300K_microohm_cm": 25, "current_weighted_mean_free_path_300K_nm": 6.2, "drude_lifetime_300K_fs": 13, "electronic_thermal_conductivity_by_wiedemann_franz_300K_W_per_m_K": 26, "plasma_energy_eV": 3.7, "plasma_energy_by_axis_eV": {"a": 4.7, "b": 2.9, "c": 3.2}, "root_mean_square_fermi_speed_1e6_m_per_s": 0.43, "states_of_both_spins_at_fermi_level_per_eV_per_atom": 0.45, "electron_phonon_coupling_lambda": 0.32, "transport_electron_phonon_coupling": 0.36, "phonon_energy_below_which_half_of_the_transport_coupling_lies_meV": 16, "phonon_energy_below_which_half_of_the_resistivity_at_77K_lies_meV": 15}, "structure": {"cell": {"a": 3.268, "b": 4.086, "c": 9.719}, "sites": [["Hf", "4i", 0, 0, 0.3443], ["Ti", "2a", 0, 0, 0], ["N", "2d", 0.5, 0, 0.5]], "relaxed_in": "r²SCAN", "starting_structure": "a calculated one from the Alexandria database"}, "ground_state": {"method": "r²SCAN", "program": "dft", "energy_above_hull_meV_per_atom": 60, "magnetic_order": "none"}, "notes_on_the_results": {"notes": ["In μΩ cm, the resistivity is 1207 times the transport coupling, λ_tr, over the square of the plasma energy in eV, times 0.91 for how fully 300 K excites the phonons, and times 0.97 for the rest: the current favours the states that scatter least, and the bands change within kT of the Fermi level. The rise with temperature and the value at 77 K are by Ziman's formula, which at 77 K lay 10 to 80% above the full Boltzmann equation in our tests.", "The wire is a square one along a, the best of three directions at right angles, whose walls scatter every electron diffusely. Wires in other directions may differ: in our two tests on cubic metals, they gave up to 7% more in NiAl, and about twice as much in ReO₃.", "The mean free path isn't scaled to the converged plasma energy, and its convergence with the mesh for the Fermi surface wasn't checked. With an eighth of the points on the mesh for the Fermi surface, the resistivity comes out within 1%, and the wire's differs by under 1%. The full mesh's density of states is within 3% of the converged one. The phonons' own mesh wasn't refined. At q = (0, 0.5, 0.5) and q = (0.5, 0, 0.5) in the reciprocal axes of the cell that is given, where a distortion would double the primitive cell, the phonons are merely interpolated, so an instability there could be missed."]}, "run_times": {"this_property": ["r²SCAN single point (4 atoms, 144 k-points): 4 s on 4 vCPUs (Intel Xeon 6975P-C).", "r²SCAN relaxation, 2 runs (4 atoms, 4 steps): 9 s (576 k-points) and 25 s (3,200 k-points) on 4 vCPUs (Intel Xeon 6975P-C).", "r²SCAN DFPT electron–phonon coupling with its ground state, Boltzmann resistivity and Eliashberg equations (4 atoms, 864 k-points, 32-point q-mesh, 16,384-point fine k- and q-mesh): 24 min on 60 vCPUs (Intel Xeon).", "Together these used 24 vCPU-hours."]}}